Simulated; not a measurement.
{"formula": "LaGaO3", "space_group": "R-3c", "property": "point defect", "of": {"defect": "interstitial H"}, "method": {"name": "HSE06 supercell at one k-point, with the atoms held where r²SCAN left them after a search in PBEsol, and corrected for its size", "program": "VASP 6.6.1, with our DFT code for the band gap and the permittivities, and pydefect 0.10.1 for the correction", "known_error": "Hydrogen's levels were 0.09 eV from measured ones on average in eight semiconductors, though in wide gaps it came out deep where a shallow state is also seen."}, "notes": ["Charges from +1 to −1 were calculated, in a supercell of 60 atoms whose images lie 9.5 Å apart. There, at one mean-value k-point, away from Γ, VASP relaxed ten defect structures with PBEsol, and then, with r²SCAN, the best at each charge that the defect held. A relaxation stops, often at its first step in the second functional, once it is predicted to gain under 4 meV more in the first or 8 meV in the second, and that gain is counted. One that runs out of steps may have up to 50 meV left. The size correction (after Kumagai and Oba) uses a static permittivity of 25 to 42 by axis.", "Only its likeliest places were calculated, so a lower one may have been missed. Only the nearest neighbours are listed, so longer bonds may be left out.", "The remaining notes are on the crystal's structure and ground state.", "The gap in r²SCAN is typically 20 to 30% too narrow, by our tests."], "caution": "Some of these results are doubtful; see the notes after them.", "values": {"host_band_gap_eV": 5.47, "stable_charges": [1, -1], "transition_levels": [{"charges": "+1/-1", "above_valence_band_eV": 4.14, "below_conduction_band_eV": 1.33}]}, "structure": {"cell": {"a": 5.531, "c": 13.351}, "sites": [["La", "6a", 0, 0, 0.25], ["Ga", "6b", 0, 0, 0], ["O", "18e", 0.4389, 0, 0.25]], "relaxed_in": "r²SCAN", "starting_structure": "a calculated one from the Materials Project"}, "ground_state": {"method": "r²SCAN", "program": "our DFT code", "energy_above_hull_meV_per_atom": 0, "magnetic_order": "none"}, "notes_on_the_results": {"notes": ["VASP then ran HSE06 on four of the defect's structures and on the perfect cell, with the atoms held. Those are the states that were stable in r²SCAN or might become so, and the hybrid hasn't tested any other charge. The valence-band top is the perfect cell's highest level, moved by r²SCAN's step from its k-point to the true top, and the gap of 5.5 eV is HSE06's by our DFT code.", "As the Fermi level rises through the gap, the defect's charge goes from +1 to −1. (+1/−1) lies 4.14 eV above the valence-band top and 1.33 eV below the conduction-band bottom. It takes more than one electron at once (negative U), and there the charge 0 lies 1.11 eV higher.", "Counting from the valence-band top, the study from r²SCAN's energies, in the same gap, has (+1/−1) at 4.09 eV.", "At a charge of +1, it has 1 O at 0.99 Å. At a charge of −1, it has 1 Ga at 1.80 Å, 2 O at 2.10 Å and 2 La at 2.15 Å, and one O atom has moved 0.7 Å away from it.", "Much of the conduction-band bottom lies on La, whose 4f levels r²SCAN misplaces, so the defect's levels are less sure than usual.", "HSE06 often makes so wide a gap too narrow, by a few tenths of an eV or, in the widest, by over 2 eV, so levels may lie further from one edge or both than is given, and one just inside the true gap may be missed.", "Another form of this crystal is 1 meV per atom lower, so this one may be unstable to a distortion that this supercell can't hold."]}, "run_times": {"this_property": ["Our DFT code, r²SCAN single point (10 atoms, 80 k-points): 5 s on 4 vCPUs (AMD EPYC).", "Our DFT code, HSE06 single point with band energies (10 atoms, 50 k-points, bands at 1 k-point): 29 s on 16 vCPUs (AMD EPYC).", "Our DFT code, r²SCAN single point with band energies (10 atoms, 243 k-points, bands at 4 k-points): 6 s on 4 vCPUs (AMD EPYC).", "Our DFT code, r²SCAN DFPT Γ-point phonons, permittivity and Born charges with their ground state (10 atoms, 80 k-points, further k-points of its own for the field's response): 20 s on 16 vCPUs (AMD EPYC).", "pydefect, finite-size charge corrections, 18 runs: 2 to 3 s each on 4 vCPUs, summing to 44 s.", "Its runs, timed or not, include those on the perfect crystal, and the semilocal search for the defect's structures."]}}